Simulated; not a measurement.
{"formula": "La3Co2Sn7", "space_group": "Cmmm", "property": "surface energy and work function", "of": {"face": "(1 5 1)", "termination": "Co, with LaSn at 0.80 Å beneath it as cut"}, "method": {"name": "r²SCAN on a slab", "program": "dft"}, "notes": ["The cut breaks 15.2 La–Sn (3.27 to 3.57 Å), 8.5 Sn–Sn (2.93 to 3.42 Å), 5.7 La–Co (3.52 to 3.64 Å) and 3.8 Co–Sn (2.52 to 2.53 Å) bonds per nm², for the two new faces together.", "The slab is bare and stoichiometric. A learned potential (PET-OMat) chose its cut and starting positions, from which r²SCAN relaxed it.", "The values leave out spin–orbit coupling.", "The remaining notes are on the crystal's structure and ground state.", "r²SCAN puts the magnetic metals Cr, Fe and Co too low in energy beside many of their compounds, so one that has been made can seem unstable, most of all where that element is among its competing phases."], "caution": "Some of these results are doubtful; see the notes after them.", "structure": {"cell": {"a": 4.62, "b": 27.691, "c": 4.639}, "sites": [["La", "2a", 0, 0, 0], ["La", "4j", 0, 0.3152, 0.5], ["Co", "4i", 0, 0.1271, 0], ["Sn", "2c", 0.5, 0, 0.5], ["Sn", "4i", 0, 0.2174, 0], ["Sn", "4i", 0, 0.4094, 0], ["Sn", "4j", 0, 0.0907, 0.5]], "relaxed_in": "r²SCAN", "starting_structure": "a measured one from the Crystallography Open Database", "slab": {"atoms": 48, "thickness_A": 11.3, "surface_cell": {"a": 6.55, "b": 16.16, "gamma": 84.3}}}, "values": {"surface_energy_J_per_m2": null, "work_function_eV": null}, "ground_state": {"method": "r²SCAN", "program": "dft", "energy_above_hull_meV_per_atom": 4, "magnetic_order": "ferromagnetic"}, "notes_on_the_results": {"notes": ["The slab, or the cell that it's set against, may not have kept the crystal's state of spins and orbitals. So its figures are unreliable, and none is given as a value.", "The remaining notes are on the crystal's structure and ground state.", "DFT often gives a metal weak moments that the real one lacks, so this one's may not be real."], "on_the_method": {"known_error": "None applies, since it gives no value."}}, "run_times": {"this_property": ["The learned potential PET-OMat, first guess at the structure, which DFT may not use (12 atoms): 8 s on 4 vCPUs (Intel Xeon).", "The learned potential PET-OMat, screening and relaxations of candidate slabs, 3 runs (at most 96 atoms): from 33 s (1 face) to 3.6 min (15 faces) on 16 vCPUs, summing to 4.7 min.", "r²SCAN relaxation in a fixed cell, 3 runs (spin-polarised, cell with vacuum): from 51 s (12 atoms, 64 k-points, 5 steps) to 11 min (48 atoms, 18 k-points, 11 steps) on 16 vCPUs (AMD EPYC), summing to 18 min.", "r²SCAN single point, 6 runs (spin-polarised): from 54 s (12 atoms, 144 k-points, cell with vacuum) to 7.5 min (12 atoms, 828 k-points) on 16 vCPUs, summing to 23 min.", "Together these used 12 vCPU-hours.", "These runs were for 3 cuts of its faces together."]}}